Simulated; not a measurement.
{"subject": "Diffusion of one B adatom on Zn(0001)", "series": ["Adatoms on Zn(0001), in which the adatom changes", "B adatoms on metals' close-packed faces, in which the substrate's metal changes"], "substrate": "The cell has Zn₆₄ and one adatom, in 10.38 × 10.38 Å at 60°, and is 22.8 Å high. It was cut from the hcp crystal (a = 2.594 Å in r²SCAN+rVV10, and r²SCAN+rVV10's c/a of 1.881), with close-packed rows along x, and its lowest 32 atoms are held. The clean slab was relaxed in each semilocal method, also from one random shake, which found nothing lower by over 0.02 eV. No other reconstruction was tried, whatever the real face does.", "method": {"r²SCAN+rVV10": "Plane-wave PAW in the DFT code, with a cutoff of 450 eV (the middle of a smooth one), 3 × 3 k-points centred on Γ, Gaussian smearing of 0.15 eV extrapolated to zero, and a dipole correction. Sites and saddles were run without spin, unless a test of each found a lower magnetic state. Each site and saddle is converged to 0.03 eV/Å on DFT's own forces, and each saddle's DFT curvature along its path is negative or nearly zero, unless a doubt says otherwise. Forces had an SCF tolerance of 1e-6 eV an atom, which is looser than the default. Each energy had the default, and the program's search for lower electronic states.", "PBEsol": "Converged in the same way at its own lattice constant (+0.1%), with a cutoff of 420 eV. Its points began at r²SCAN+rVV10's, and it had no search of its own for other sites or paths.", "RPBE": "Converged in the same way at its own lattice constant (+3.2%), with a cutoff of 420 eV. Its points began at r²SCAN+rVV10's, and it had no search of its own for other sites or paths.", "search": "The learned potential PET-MAD-S v1.6.0, corrected to this case's 26 r²SCAN+rVV10 points, proposed the structures. From 6 unlike places it found 1 site and traced 2 paths between sites. Exchange with the surface's atoms isn't covered. Every energy here is DFT's, but which sites a saddle joins, and the stability of each point in other directions, rest on that corrected potential.", "left_out": "The energies have no zero-point or thermal part, and no spin–orbit coupling. The cell is neutral, and the surface has no defects but those named."}, "known_errors": ["Against 87 measured barriers on flat faces, mostly of metals, r²SCAN+rVV10's median error is 26% (0.08 eV), more often too high than too low, which misses our mark of 20%. Between cases that share an adatom or a substrate and differ by over 0.1 eV, it has the right order in 169 of 186 pairs, with a mean error of 47% of the mean difference. The measurements have errors too, and those of different laboratories sometimes differ severalfold. On the 67 that all three have, the median errors are 25% in r²SCAN+rVV10, 26% in PBEsol and 19% in RPBE.", "Against 26 measured adsorption energies of metal atoms, nearly all on metals, r²SCAN+rVV10's median error is 26% (0.53 eV; always guessing the measured median gives 15%), and it binds too strongly in 21. That misses our mark of 10%.", "A harder search from other starts, begun on another potential, was made for 24 random cases of this sort. It changed none of 31 barriers by over 0.03 eV, and 2 more had a value in only one of the searches. Rearranged structures are only met by chance, and it met one over 0.1 eV below the usual search's lowest in 1 of those cases. In one its lowest site was 1.6 eV (20%) higher.", "In 15 random cases on flat metals, two more layers with a finer k-mesh and more vacuum changed barriers by a mean of 0.01 eV (2% of their mean size) and at most 0.03 eV, and adsorption energies by a mean of 0.04 eV (1% or less of their mean size) and at most 0.14 eV. In 1 case the larger cell gave no barrier. In one more the two cells' lowest sites were unlike structures, 2.8 eV apart.", "In 11 random cases on flat metals, a wider cell changed barriers by a mean of 0.01 eV (3% of their mean size) and at most 0.07 eV, and adsorption energies by a mean of 0.04 eV (1% of their mean size) and at most 0.11 eV. In one more the two cells' lowest sites were unlike structures, 1.1 eV apart."], "meanings": "An adsorption energy is from the clean slab and the free atom, and is negative where the atom binds. A barrier for hopping is the highest saddle on the lowest route that was found from the adatom's lowest site to a copy of it, less that site's energy. A structure counts as rearranged, and not as a site, if an atom of the slab has left its place, or if the adatom lies over 2 Å below where it would touch the slab from above (by covalent radii).", "doubts": ["Some of these results are doubtful; see the notes after them."], "energies_eV": {"barrier for hopping, in the easiest direction": {"r²SCAN+rVV10": 0.288, "PBEsol": 0.332, "RPBE": 0.396}, "adsorption energy": {"r²SCAN+rVV10": -3.128, "PBEsol": -3.631, "RPBE": -3.125}, "adsorption energy in the rearranged structure": {"r²SCAN+rVV10": -3.341}}, "agreement_between_methods": ["The barrier for hopping spans 0.108 eV among these 3 methods, or 32% of their mean size.", "The adsorption energy spans 0.506 eV among these 3 methods, or 15% of their mean size.", "They agree on the sign of each energy that more than one of them gives."], "rates_per_second": {"about": "At 25, 100, 250 and 400 °C, for crossing one copy of that saddle from the site that its barrier counts from, by transition-state theory with no tunnelling or recrossing. The prefactors haven't been checked against measurements, and an error of 0.1 eV in a barrier changes a rate 49-fold at 25 °C and 5.6-fold at 400 °C.", "hopping, in the easiest direction": {"prefactor": "6.2e12, 7.8e12, 1.1e13, 1.4e13 (assumed to be kT/h, so these rates may be tenfold off or more)", "r²SCAN+rVV10": "8.4e7, 1.0e9, 1.8e10, 9.8e10", "PBEsol": "1.5e7, 2.6e8, 6.9e9, 4.6e10", "RPBE": "1.3e6, 3.5e7, 1.7e9, 1.5e10", "fastest_over_slowest": "67, 29, 11, 6.4"}}, "routes_in_r²SCAN+rVV10": {"barrier for hopping, in the easiest direction": "Routes of this height span the whole plane. On the corrected potential one of them has 2 moves, of 1.7 and 0.9 Å, and advances by (-1.3, 2.2) Å."}, "sites_and_saddles_in_r²SCAN+rVV10": {"lowest site": {"nearest_neighbours_A": "2 Zn at 1.94, 1 Zn at 2.11, 1 Zn at 2.19", "height_over_the_clean_slab's_outermost_atom_A": 1.0, "most_displaced_atom_of_the_slab": "Zn, by 1.16 Å, with its neighbours 1 B at 1.94, 1 Zn at 2.36, 1 Zn at 2.59, 1 Zn at 2.60 Å", "adatom's_Bader_charge_e": -0.72, "adatom's_Hirshfeld_moment_muB": 0.0, "change_in_the_work_function_eV": 0.31, "atoms_around_the_adatom_A": "B 0.00 0.00 0.00; Zn -1.93 -0.19 -0.03; Zn 1.93 -0.19 -0.03; Zn 0.00 2.06 -0.45; Zn 0.00 -2.05 -0.77; Zn 0.00 0.35 -2.43; Zn -2.62 2.09 -1.09; Zn 2.62 2.09 -1.09; Zn -2.64 -2.43 -1.11; Zn 2.64 -2.43 -1.10; Zn 1.26 -1.69 -3.43; Zn -1.26 -1.69 -3.43; Zn -3.98 -0.17 -1.20; Zn 3.98 -0.17 -1.20"}, "saddle of the hop": {"energy_over_the_lowest_site_eV": 0.288, "nearest_neighbours_A": "1 Zn at 1.96, 1 Zn at 2.06, 1 Zn at 2.07", "height_over_the_clean_slab's_outermost_atom_A": 0.86, "most_displaced_atom_of_the_slab": "Zn, by 1.59 Å, with its neighbours 1 B at 1.96, 1 Zn at 2.43, 1 Zn at 2.44, 2 Zn at 2.76 Å", "adatom's_Bader_charge_e": -0.52, "adatom's_Hirshfeld_moment_muB": 0.0, "change_in_the_work_function_eV": 0.13, "adatom's_rough_share_of_the_motion_along_the_path": 0.49, "atoms_around_the_adatom_A": "B 0.00 0.00 0.00; Zn -1.65 0.97 0.44; Zn 0.53 -1.81 -0.84; Zn 1.84 0.46 -0.82; Zn -2.01 -1.52 -0.72; Zn 0.32 2.51 -0.73; Zn -0.84 -0.99 -3.22; Zn 0.44 1.23 -3.22; Zn 3.15 -1.81 -0.93; Zn -3.59 0.55 -0.98; Zn -2.26 2.85 -0.98; Zn 1.74 -0.99 -3.28; Zn -2.13 1.24 -3.22; Zn -0.89 -3.95 -0.88; Zn 2.98 2.76 -0.87"}, "rearranged structure": {"energy_over_the_lowest_site_eV": -0.213, "place": "beneath the surface", "nearest_neighbours_A": "2 Zn at 2.06, 1 Zn at 2.10, 1 Zn at 2.15, 2 Zn at 2.17", "height_over_the_clean_slab's_outermost_atom_A": -1.05, "most_displaced_atom_of_the_slab": "Zn, by 0.37 Å", "adatom's_Bader_charge_e": -0.91, "adatom's_Hirshfeld_moment_muB": 0.0, "change_in_the_work_function_eV": -0.01, "atoms_around_the_adatom_A": "B 0.00 0.00 0.00; Zn -1.57 0.40 1.27; Zn 1.56 0.40 1.28; Zn -0.01 1.31 -1.64; Zn 0.00 -1.86 1.08; Zn 1.32 -1.03 -1.38; Zn -1.33 -1.02 -1.38; Zn 0.00 2.49 0.82; Zn 2.63 1.24 -1.43; Zn -2.65 1.24 -1.44; Zn 2.65 -1.89 1.26; Zn -2.66 -1.89 1.25; Zn -0.01 -3.29 -1.43; Zn 2.62 2.69 1.05; Zn -2.63 2.69 1.05; Zn 1.31 3.49 -1.39; Zn -1.33 3.49 -1.39; Zn 1.29 0.48 -3.79; Zn -1.31 0.48 -3.79; Zn 3.96 0.41 1.18; Zn -3.97 0.41 1.17; Zn -0.01 -1.77 -3.79"}}, "clean_surface": {"work_function_eV": {"r²SCAN+rVV10": 3.97, "PBEsol": 3.94, "RPBE": 3.68}, "top_layer's_d_band_centre_from_the_Fermi_level_eV": {"r²SCAN+rVV10": {"Zn": -7.55}}}, "free_atom": {"moment_muB": {"r²SCAN+rVV10": 1.0, "PBEsol": 1.0, "RPBE": 1.0}}, "notes_on_the_results": {"doubts": ["The search met a structure in which the atom has gone beneath the surface, or displaced or reacted with its atoms, and which is 0.21 eV lower in r²SCAN+rVV10. So any barriers are those of a metastable adatom, and the barrier to that structure, which wasn't calculated, may be lower.", "At the lowest site one of the slab's atoms has moved by 1.2 Å, so the adatom is partly embedded or the surface has buckled under it."]}, "run_times": ["r²SCAN+rVV10 relaxation of a bulk metal in the DFT code (2 atoms): 10 s on 8 vCPUs (AMD EPYC).", "r²SCAN+rVV10 relaxation of a clean slab (64 atoms): 138 s on 16 vCPUs (AMD EPYC).", "search for sites and paths on the learned potential PET-MAD-S v1.6.0 (65 atoms): 443 s on 8 vCPUs (AMD EPYC).", "r²SCAN+rVV10 single points that steer the search in the DFT code, 5 runs (65 atoms): 8 to 18 s each on one H100.", "search for sites and paths on the learned potential PET-MAD-S v1.6.0, corrected to the DFT points so far, 3 runs (65 atoms): 150 to 360 s each on 8 vCPUs (AMD EPYC, Intel Xeon).", "r²SCAN+rVV10 points that settle a minimum, and its search for lower states, in the DFT code, 3 runs (65 atoms): 29 to 62 s each on one H100.", "r²SCAN+rVV10 points that settle a saddle, and its search for lower states, in the DFT code (65 atoms): 37 s on one H100.", "r²SCAN+rVV10 single point of a clean slab, with the search for lower states, in the DFT code (64 atoms): 156 s on 16 vCPUs (AMD EPYC).", "r²SCAN+rVV10 states of a free atom in the DFT code (1 atoms): 117 s on 8 vCPUs (AMD EPYC).", "PBEsol relaxation of a bulk metal in the DFT code (2 atoms): 8 s on 8 vCPUs (AMD EPYC).", "PBEsol relaxation of a clean slab, 2 runs (64 atoms): 14 to 156 s each on 16 vCPUs (AMD EPYC).", "PBEsol single point of a clean slab, with the search for lower states, in the DFT code (64 atoms): 84 s on 16 vCPUs (AMD EPYC).", "PBEsol states of a free atom in the DFT code (1 atoms): 43 s on 8 vCPUs (AMD EPYC).", "PBEsol points that settle a saddle, and its search for lower states, in the DFT code (65 atoms): 33 s on one H100.", "PBEsol points that settle a minimum, and its search for lower states, in the DFT code (65 atoms): 31 s on one H100.", "RPBE relaxation of a bulk metal in the DFT code (2 atoms): 8 s on 8 vCPUs (AMD EPYC).", "RPBE relaxation of a clean slab, 2 runs (64 atoms): 20 to 102 s each on 16 vCPUs (AMD EPYC, Intel Xeon).", "RPBE single point of a clean slab, with the search for lower states, in the DFT code (64 atoms): 134 s on 16 vCPUs (Intel Xeon).", "RPBE states of a free atom in the DFT code (1 atoms): 189 s on 8 vCPUs (Intel Xeon).", "RPBE points that settle a saddle, and its search for lower states, in the DFT code (65 atoms): 44 s on one H100.", "RPBE points that settle a minimum, and its search for lower states, in the DFT code (65 atoms): 39 s on one H100."]}